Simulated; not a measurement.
{"formula": "Fe3Se4", "space_group": "P-1", "property": "Bader charges", "method": {"name": "r²SCAN, with Bader's analysis of the density", "program": "our DFT code", "known_error": "In our tests on over 100 crystals, our DFT code's and VASP's mean charges of an element differed by 0.01 e in the median, and by about 0.3 e at most, in perchlorates, where our DFT code's match a calculation with all the electrons."}, "notes": ["Sites are numbered by element in the order of the structure's list, and are given only where an element's atoms differ by 0.05 e or more.", "A Bader charge is not an oxidation state: in a salt it's usually smaller, and in an alloy it also counts how the atoms share the space.", "Our own script averages the atoms' charges, and gives any maximum of the density on a bond between two like atoms of a non-metal or metalloid to those atoms.", "Electrons between the atoms, as in an electride, count as an atom's unless the density has a maximum there.", "The remaining notes are on the crystal's structure and ground state.", "Without a U, r²SCAN can turn an insulating sulfide or selenide with moments into a metal, as r²SCAN did GaV₄S₈ in our tests, though most such metals had no gap in HSE06 either.", "r²SCAN can give a metal moments that are too large, or that the real one lacks, and can choose the wrong order."], "caution": "The crystal's structure or ground state is in some doubt; see the notes after the results.", "structure": {"cell": {"a": 6.545, "b": 6.56, "c": 6.767, "alpha": 95.36, "beta": 90.29, "gamma": 93.77}, "sites": [["Fe", "2i", 0.0425, 0.2262, 0.4057], ["Fe", "2i", 0.1043, 0.4475, 0.8162], ["Fe", "2i", 0.276, 0.5875, 0.4502], ["Se", "2i", 0.127, 0.8575, 0.2801], ["Se", "2i", 0.2301, 0.374, 0.1289], ["Se", "2i", 0.2721, 0.7761, 0.7792], ["Se", "2i", 0.3584, 0.2754, 0.6127]], "relaxed_in": "r²SCAN", "starting_structure": "a calculated one from the Open Quantum Materials Database"}, "values": {"mean_charges_e": {"Fe": 0.82, "Se": -0.62}, "charges_of_unlike_sites_e": {"Se1": -0.64, "Se2": -0.63, "Se3": -0.55, "Se4": -0.64}, "mean_basin_volumes_Å3": {"Fe": 11.1, "Se": 27.8}}, "ground_state": {"method": "r²SCAN", "program": "our DFT code", "energy_above_hull_meV_per_atom": 108, "magnetic_order": "ferrimagnetic"}, "notes_on_the_results": {"notes": ["The remaining notes are on the crystal's structure and ground state.", "The crystal's relaxation began in space group R-3 with 14 atoms in the primitive cell, and didn't keep that symmetry.", "Another structure of this formula, one built by analogy with a form of Co₃Se₄, in space group Fd-3m, lies 51 meV per atom below the crystal.", "Another structure of this formula, a measured one (COD 1527086) in space group C2/m, lies 12 meV per atom below the crystal.", "Against the structure on which the magnetic orders were first compared, the lowest one's relaxation strains the crystal by up to 6.1% and shifts atoms by up to 0.27 Å."]}, "run_times": {"this_property": ["Our DFT code, r²SCAN single point with Bader charges (14 atoms, 336 k-points, spin-polarised): 4.0 min on 16 vCPUs (Intel Xeon)."]}}